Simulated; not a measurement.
{"formula": "FePtAl2", "space_group": "P4/mmm", "property": "magnetic moments under pressure", "method": {"name": "r²SCAN, from cells of slightly less and more volume with the shape and atoms relaxed, at 0 K", "program": "dft", "known_error": "In our tests of r²SCAN on three strongly magnetic metals, the net moment's fall with pressure was within 12% of the measured one in two of them, but three times too small in YFe₂, and in 29 crystals whose d ln m/d ln V was 1 or more, another meta-GGA found no magnetic order in half, and typically differed by a factor of two in the rest."}, "notes": ["The values leave out spin–orbit coupling.", "The remaining notes are on the crystal's structure and ground state.", "r²SCAN puts the magnetic metals Cr, Fe and Co too low in energy beside many of their compounds, so one that has been made can seem unstable, most of all where that element is among its competing phases.", "r²SCAN can give a metal moments that are too large, or that the real one lacks, and can choose the wrong order."], "structure": {"cell": {"a": 3.994, "c": 3.394}, "sites": [["Fe", "1a", 0, 0, 0], ["Pt", "1c", 0.5, 0.5, 0], ["Al", "2e", 0, 0.5, 0.5]], "relaxed_in": "r²SCAN", "starting_structure": "a calculated one from the Alexandria database"}, "values": {"log_moment_slope_with_log_volume": 1.18, "hydrostatic_bulk_modulus_GPa": 173}, "ground_state": {"method": "r²SCAN", "program": "dft", "energy_above_hull_meV_per_atom": 99, "magnetic_order": "ferromagnetic"}, "notes_on_the_results": {"notes": ["With 2% less and more volume (steps of 0.02 in ln V), and the shape and atoms relaxed, in the same magnetic order, the pressure changes by +3.63 and −3.31 GPa, which is a bulk modulus of 173 GPa. Each 1% of volume changes a by 0.32% and c by 0.36%.", "The integral of the spin density's size, which is 0.66 μB per atom, changes by −2.36% when squeezed and by +2.35% when stretched, so d ln m/d ln V is 1.18. The net moment changes by −0.031 and +0.031 μB per formula unit.", "The remaining notes are on the crystal's structure and ground state.", "Another structure of this formula, one built by analogy with a form of RuPtAl₂, in space group Fm-3m, lies 24 meV per atom below the crystal."]}, "run_times": {"this_property": ["r²SCAN relaxation in a fixed cell, 7 runs (4 atoms, 3,744 k-points, spin-polarised, 1 step): 9 to 11 s each on 16 vCPUs, summing to 72 s."]}}